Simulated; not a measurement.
{"formula": "ZnSe", "space_group": "F-43m", "property": "an insulator's quasiparticle gap, as photoemission measures it", "method": {"name": "a repeat of G₀W₀, starting from the crystal as relaxed in r²SCAN", "program": "VASP 6.6.1", "settings": {"start": "r²SCAN"}, "as_run": ["G₀W₀ was repeated only on a coarser k-mesh and with the smaller bases, with no estimate of the repeat's own error. The corrections for finer meshes and for the largest basis are our DFT code's in both results, and are unchecked."], "by_quantity": ["band gap, least direct gap: G₀W₀ from r²SCAN"], "the_first_calculation_in_general": "One step of many-body perturbation theory corrects a starting functional's band edges for screened exchange and correlation. Excitons, phonons and spin–orbit coupling, which usually lower absorption edges, are left out. Started from r²SCAN it averaged 0.1 eV above 24 simple solids' measured gaps, and started from HSE06 0.3, scattering by 0.2. From r²SCAN, shallow filled d levels left gaps too narrow, by 1.4 eV in CuCl and 0.5 in ZnO, probably partly because our basis is incomplete. Our DFT code calculates the quasiparticle levels. Our own scripts extrapolate them in plane waves and k-points, interpolate the corrections onto the crystal's denser bands, and for heavy atoms may estimate spin–orbit coupling from its effect in r²SCAN."}, "notes": ["VASP repeated G₀W₀ from r²SCAN on the ground state's structure, with its own PAW files, on 64 k-points. VASP also repeated the runs that extrapolate the basis, up to a cutoff of 400 eV in the screening, on a coarse mesh. The corrections for finer meshes and higher cutoffs are our DFT code's."], "caution": "Some of these results are doubtful; see the notes after them.", "structure": {"cell": {"a": 5.666}, "sites": [["Zn", "4a", 0, 0, 0], ["Se", "4c", 0.25, 0.25, 0.25]], "relaxed_in": "r²SCAN", "starting_structure": "a measured one from the Crystallography Open Database"}, "values": {"band_gap_by_G₀W₀_from_r²SCAN_in_eV": 2.81, "least_direct_gap_by_G₀W₀_from_r²SCAN_in_eV": 2.81, "excess_of_the_least_direct_gap_over_the_band_gap_by_G₀W₀_from_r²SCAN_in_eV": 0}, "notes_on_the_results": {"notes": ["Band gap by G₀W₀: 2.81 eV with VASP's runs in place of those of our DFT code, against 2.76 from our DFT code alone.", "G₀W₀ was repeated only on a coarser k-mesh and with the smaller bases, with no estimate of the repeat's own error. The corrections for finer meshes and for the largest basis are our DFT code's in both results, and are unchecked."]}, "run_times": {"this_calculation": ["VASP, G₀W₀@r²SCAN quasiparticle energies with their ground state, 4 runs (2 atoms): from 33 s (2×2×2 k-mesh, 128 bands, 100 eV screening cutoff) to 2.4 min (2×2×2 k-mesh, 848 bands, 400 eV screening cutoff) on 16 vCPUs (AMD EPYC), summing to 5.2 min."]}}